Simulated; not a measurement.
{"formula": "AgAu2Zn5", "space_group": "I4/mmm", "property": "plasma frequency and Fermi velocity", "method": {"name": "r²SCAN", "program": "The DFT code and BoltzTraP2 26.3.1", "known_error": "In our tests on 28 metals, its plasma frequencies missed the measured ones by 13% in the median and were mostly too high, most of all in the magnets Fe and FeSn, at 1.7 and 2.6 times the measured."}, "notes": ["BoltzTraP2 interpolated the bands from 153 irreducible k-points. The sums over the Fermi surface are at 300 K, without spin–orbit coupling. The plasma frequency is Drude's, unscreened. All electrons are taken to have one mean free path λ, which isn't calculated. Correlations that make electrons heavier are left out."], "caution": "The crystal's structure or ground state is in some doubt; see the notes after the results.", "values": {"plasma_frequency_eV": 8.43, "rms_fermi_velocity_1e5_m_per_s": 13.7, "resistivity_times_mean_free_path_1e-16_ohm_m2": 9.8, "lowest_plasma_frequency_eV": 7.84, "highest_plasma_frequency_eV": 8.7, "resistivity_times_mean_free_path_along_best_axis_1e-16_ohm_m2": 9.28, "resistivity_times_mean_free_path_along_worst_axis_1e-16_ohm_m2": 11.0}, "structure": {"cell": {"a": 4.585, "c": 11.627}, "sites": [["Ag", "2a", 0, 0, 0], ["Au", "4e", 0, 0, 0.2561], ["Zn", "2b", 0, 0, 0.5], ["Zn", "8g", 0, 0.5, 0.124]], "relaxed_in": "r²SCAN", "starting_structure": "a calculated one from the Alexandria database"}, "ground_state": {"method": "r²SCAN", "program": "dft", "energy_above_hull_meV_per_atom": 56, "magnetic_order": "none"}, "notes_on_the_results": {"notes": ["The plasma frequency is 8.70 eV in the ab plane and 7.84 along c, with a root mean square of 8.43. On their own k-mesh, these sums have 0.22 states per eV and atom at the Fermi level.", "The resistivity times λ is 9.28 × 10⁻¹⁶ Ω m² in the ab plane and 11.0 along c, with a harmonic mean of 9.80.", "The remaining notes are on the crystal's structure and ground state.", "The crystal's relaxation moved far from the starting structure."]}, "run_times": {"this_property": ["r²SCAN single point with band energies, 2 runs (8 atoms, 400 k-points): 13 s (bands at 65 k-points) and 18 s (bands at 153 k-points) on 4 vCPUs (AMD EPYC).", "r²SCAN single point with band energies (8 atoms, 400 k-points, bands at 320 k-points): 13 s on 16 vCPUs (AMD EPYC).", "BoltzTraP2, band interpolation and Boltzmann transport, 2 runs (8 atoms, 7 bands): 12 s (65 irreducible k-points) and 13 s (153 irreducible k-points) on 4 vCPUs (AMD EPYC).", "Together these used 7.2 vCPU-minutes."]}}